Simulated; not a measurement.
{"formula": "HfS2", "space_group": "P6_3/mmc", "property": "pair of antisites", "of": {"defect": "Hf and S on each other's sites", "charge": 0}, "method": {"name": "r²SCAN+rVV10 supercell, relaxed in a fixed cell", "program": "dft", "known_error": "It wasn't checked against measurement; in our tests larger cells changed it by up to 0.52 eV, and may change it by more where the two atoms aren't neighbours or leave their sites."}, "notes": ["Only the neutral defect was calculated, though in a crystal with a gap a charged one may cost less.", "The values leave out spin–orbit coupling.", "The remaining notes are on the crystal's structure and ground state.", "The gap in r²SCAN+rVV10 is typically 20 to 30% too narrow, by our tests."], "caution": "The crystal's structure or ground state is in some doubt; see the notes after the results.", "structure": {"cell": {"a": 3.63, "c": 12.9}, "sites": [["Hf", "2a", 0, 0, 0], ["S", "4f", "1/3", "2/3", 0.1114]], "relaxed_in": "r²SCAN+rVV10", "starting_structure": "a calculated one from the Alexandria database"}, "values": {"energy_to_exchange_two_nearby_atoms_eV": null}, "ground_state": {"method": "r²SCAN+rVV10", "program": "dft", "energy_above_hull_meV_per_atom": 26, "magnetic_order": "none"}, "notes_on_the_results": {"notes": ["Its energy isn't settled. Of the 43 atoms over 5.1 Å away, it moves 8 by more than the 0.5 Å that is allowed. The largest such move is S's 2.26 Å, so the supercell may be too small for it, or the crystal unstable. The crystal itself has a lower form, into which the defect lets it relax. With both atoms back on their own sites, the supercell of 72 atoms relaxes to 11 meV per atom under the crystal, or 0.81 eV in all. There Hf has moved furthest, by 1.05 Å, and to within 0.1 Å the space group is P6_3mc. In a supercell of 72 atoms that repeats every 12.6 Å, the calculation gave 7.17 eV for the exchange of Hf–S (4.43 Å). That is after 0.07 eV was taken off, by an estimate, for electrons or holes that crowd the bands. The swap is set against the supercell relaxed without it, which lies 0.81 eV under the undistorted crystal. The cell's net moment changed by 0.46 μB. A lone swap's energy in this crystal may be very different, so nothing here counts as a value. A learned potential (PET-OMat) gave DFT its first guess. Hf–S (2.54 Å) doesn't count, since on relaxing one of the two atoms goes back to its own site. But the exchange of Hf–S (2.54 Å) then leaves another defect, with an atom of Hf 3.0 Å from the nearest Hf site. That takes only about 1.9 eV, on the relaxation's k-points and with no further check, so the crystal may disorder more easily than its swap suggests.", "The remaining notes are on the crystal's structure and ground state.", "The crystal lies 26 meV per atom above another structure of this formula, in space group P-3m1."]}, "run_times": {"this_property": ["The learned potential PET-OMat, relaxations of a supercell with an antisite pair, 2 runs (72 atoms, 1 defect position): 21 s to 2.8 min each on 16 vCPUs (AMD EPYC).", "r²SCAN+rVV10 relaxation in a fixed cell, 4 runs (72 atoms, 2×2×2 k-mesh): from 1.9 min (8 steps) to 7.5 min (32 steps) on 16 vCPUs, summing to 19 min.", "r²SCAN+rVV10 single point, 6 runs (72 atoms): from 53 s (2×2×2 k-mesh, spin-polarised) to 6.0 min (3×3×3 k-mesh, spin-polarised) on 16 vCPUs, summing to 16 min.", "r²SCAN+rVV10 single point, 2 runs (6 atoms): 9 s (96 k-points) and 11 s (324 k-points) on 4 vCPUs (Intel Xeon).", "Together these used 10 vCPU-hours.", "Its runs, timed or not, include those on the perfect crystal."]}}